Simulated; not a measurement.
{"formula": "K4ZnP2", "space_group": "R-3m", "property": "dielectric response", "method": {"name": "r²SCAN perturbation theory for the field, and r²SCAN+rVV10 finite displacements for the vibrations, at 0 K", "program": "dft", "known_error": "In our tests against measurements, in r²SCAN, electronic permittivities of main-group and closed-shell compounds were typically 4% too high (65 crystals), and static ones under 20 were 4% off (85, mostly measured at room temperature)."}, "notes": ["In our tests on crystals that have gaps under 1.5 eV and no Pb or Bi, the electronic permittivity was up to 40% off.", "The indices and the reflectance, at normal incidence, hold well below the gap and above the vibrations, and the polarisability is by Clausius and Mossotti's relation. A single permittivity is a mean over directions, and the single index and the reflectance follow from the mean electronic permittivity. The principal indices are listed lowest first, and the birefringence is their spread.", "Tensors have x along a and y in the plane of a and b, and a Born tensor is that of the atom at its site's listed position, with a row for each direction of the field. An element's sites are numbered in the structure's order.", "The listed frequencies are harmonic, at Γ and transverse, with each degenerate set given once. Stability away from Γ wasn't calculated.", "The remaining notes are on the crystal's structure and ground state.", "The gap in r²SCAN+rVV10 is typically 20 to 30% too narrow, by our tests."], "caution": "Some of these results are doubtful; see the notes after them.", "structure": {"cell": {"a": 5.591, "c": 25.972}, "sites": [["K", "6c", 0, 0, 0.2084], ["K", "6c", 0, 0, 0.384], ["Zn", "3a", 0, 0, 0], ["P", "6c", 0, 0, 0.0844]], "relaxed_in": "r²SCAN+rVV10", "starting_structure": "a measured one from the Crystallography Open Database"}, "values": {"static_permittivity": 7.63, "electronic_permittivity": 4.24, "ionic_permittivity": 3.39, "refractive_index": 2.06, "principal_refractive_indices": [1.947, 1.947, 2.266], "birefringence": 0.32, "reflectance_below_the_gap": 0.12, "electronic_polarisability_Å3_per_formula_unit": 29.1, "static_permittivity_tensor": [[6.32, 0, 0], [0, 6.32, 0], [0, 0, 10.3]], "electronic_permittivity_tensor": [[3.79, 0, 0], [0, 3.79, 0], [0, 0, 5.14]], "born_charges_e": [{"site": "K1", "mean": 1.03, "tensor": [[0.9, 0, 0], [0, 0.9, 0], [0, 0, 1.31]]}, {"site": "K2", "mean": 0.94, "tensor": [[1.04, 0, 0], [0, 1.04, 0], [0, 0, 0.72]]}, {"site": "Zn", "mean": 0.28, "tensor": [[-0.57, 0, 0], [0, -0.57, 0], [0, 0, 1.99]]}, {"site": "P", "mean": -2.11, "tensor": [[-1.66, 0, 0], [0, -1.66, 0], [0, 0, -3.02]]}], "infrared_active_frequencies_cm-1": [74, 100, 130, 133, 166, 423], "permittivity_that_each_adds": [0.9, 0.31, 0.17, 0.59, 1.2, 0.21], "other_optical_frequencies_cm-1": [52, 78, 120, 123, 158, 354], "highest_polar_longitudinal_frequency_cm-1": 449}, "measured": ["The measured highest infrared-active phonon that isn't an LO mode is 415 cm⁻¹, the highest infrared-active mode, by far-infrared spectroscopy, on a powder pressed in polyethylene (Eisenmann and Somer, Zeitschrift für Naturforschung B, 1989).", "A measured frequency includes anharmonicity, which a harmonic one leaves out, and a mode that the measurement doesn't see can lie higher.", "Measured: highest zone-centre phonon 415 cm⁻¹ (powder, far-infrared absorption)."], "ground_state": {"method": "r²SCAN+rVV10", "program": "dft", "energy_above_hull_meV_per_atom": 0, "magnetic_order": "none"}, "notes_on_the_results": {"notes": ["The least direct gap is only 1.38 eV in r²SCAN+rVV10, whose gaps are usually too narrow, so the electronic permittivity and the figures that grow with it may be too large. In our tests r²SCAN's ε∞ was 7% above measurement in GaAs, but 29% in Cu₂O, whose band edge has d states.", "Of the 3.39 that the ions add to the mean permittivity, 1.20 comes from the vibration at 166 cm⁻¹ (kinetic energy 78% P and 18% K), 0.90 from that at 74 cm⁻¹ (71% K, 16% Zn and 13% P) and 0.59 from that at 133 cm⁻¹ (73% K, 15% Zn and 12% P). The polar vibrations' mean frequency, weighted by what each adds and taken over inverse squares, is 109 cm⁻¹.", "The lowest optical vibration's kinetic energy is 59% K and 41% P, and the highest one's 54% P and 46% Zn.", "The structure's symmetry forbids piezoelectricity."]}, "run_times": {"this_property": ["r²SCAN+rVV10 finite-difference Γ-point phonons with their ground state (7 atoms, 108 k-points): 13 s on 16 vCPUs (AMD EPYC).", "r²SCAN DFPT permittivity and Born charges with their ground state (7 atoms, 108 k-points, further k-points of its own for the field's response): 15 s on 16 vCPUs (AMD EPYC).", "Together these used 7.5 vCPU-minutes."]}}